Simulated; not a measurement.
{"material": "amorphous Si₅₆Zr₂₄Al₂₀ oxynitride with 50% N", "nominal_atomic_percent": {"Al": 7.94, "N": 30.16, "O": 30.16, "Si": 22.22, "Zr": 9.52}, "how_its_cells_were_made": "The learned potential PET-MAD-S 1.6 cooled 6 melts of about 99 atoms (starting temperature 3900 to 4200 K) at 85 to 92 K/ps, with its pressure corrected to DFT's, to 45% of their starting temperature, and then to 300 K in a few ps. VASP, in r²SCAN+rVV10 without spin, then relaxed each glass's atoms and volume at 0 K. Springs kept the hot anions from pairing. So fast a quench leaves more disorder than a real glass has, and the composition may really crystallise or unmix.", "cell": "Number 5 of 6. One cell's values scatter about the glass's.", "atoms_in_the_cell": {"Al": 7, "N": 29, "O": 29, "Si": 22, "Zr": 9}, "structure": {"method": "A learned potential's quench, last relaxed in r²SCAN+rVV10 by our DFT code.", "cubic_cell_side_angstrom": 10.431, "positions_angstrom": {"Al": [[5.26, 0.29, 6.87], [9.68, 4.75, 0.29], [4.63, 2.56, 8.0], [2.78, 8.38, 1.02], [6.15, 0.64, 9.66], [9.49, 10.22, 2.16], [0.68, 8.6, 7.18]], "N": [[9.98, 2.9, 0.55], [2.25, 0.18, 4.61], [6.21, 9.56, 3.05], [1.7, 0.82, 0.11], [7.61, 1.81, 9.6], [4.48, 7.26, 7.97], [3.96, 7.23, 2.06], [6.35, 7.58, 10.06], [6.19, 1.89, 7.15], [4.87, 9.91, 5.3], [9.98, 8.91, 5.79], [8.18, 1.18, 2.09], [5.54, 9.87, 8.42], [0.46, 5.45, 1.48], [3.85, 8.94, 10.11], [5.24, 1.57, 2.1], [1.08, 7.97, 0.28], [8.84, 0.83, 7.26], [6.94, 6.19, 2.49], [2.54, 9.26, 7.16], [7.24, 6.22, 7.75], [5.21, 4.76, 0.79], [9.52, 0.93, 4.54], [1.33, 2.69, 4.54], [7.22, 5.08, 5.38], [3.52, 1.26, 7.25], [1.5, 6.98, 7.45], [0.38, 9.73, 8.63], [8.04, 5.46, 10.37]], "O": [[4.43, 4.99, 4.87], [4.67, 1.84, 9.67], [1.67, 5.1, 4.42], [2.88, 9.83, 2.11], [2.83, 6.06, 0.03], [9.34, 8.84, 3.13], [0.41, 2.15, 8.64], [6.39, 7.49, 4.81], [0.94, 0.84, 6.56], [0.42, 5.43, 9.36], [4.72, 4.12, 7.18], [2.66, 2.02, 2.33], [7.17, 2.23, 4.34], [9.08, 7.75, 9.29], [8.16, 3.56, 7.41], [1.18, 7.62, 3.96], [7.44, 9.81, 5.53], [7.48, 3.49, 1.42], [3.09, 4.69, 2.29], [4.26, 2.35, 4.78], [9.03, 6.69, 4.37], [9.78, 5.45, 6.91], [3.61, 7.21, 5.65], [9.46, 9.82, 0.51], [1.77, 4.29, 7.26], [9.44, 3.39, 3.31], [2.27, 3.31, 10.37], [6.45, 10.08, 0.65], [0.58, 0.67, 2.62]], "Si": [[7.48, 6.29, 4.14], [6.89, 5.0, 1.14], [8.6, 2.07, 3.63], [8.35, 2.32, 0.64], [0.82, 1.11, 4.42], [7.76, 2.04, 7.87], [7.7, 6.78, 9.33], [3.04, 7.64, 7.15], [8.95, 10.3, 5.79], [3.87, 5.7, 1.24], [10.18, 8.81, 9.95], [10.05, 8.0, 4.31], [8.19, 5.11, 6.87], [6.53, 0.5, 2.05], [0.98, 2.36, 10.15], [1.21, 6.28, 0.22], [6.24, 9.16, 4.69], [10.4, 0.79, 7.91], [2.5, 0.27, 6.28], [0.78, 5.48, 7.68], [5.13, 8.35, 9.11], [1.96, 0.67, 1.73]], "Zr": [[5.99, 7.95, 1.63], [2.96, 10.39, 9.06], [4.09, 2.91, 1.03], [2.88, 6.55, 3.91], [4.11, 0.59, 3.7], [2.7, 3.71, 5.58], [0.92, 3.93, 2.86], [5.92, 3.29, 5.4], [5.39, 6.12, 6.51]]}}, "density": {"method": "The volume that VASP's r²SCAN+rVV10 gave after the learned potential's quench.", "known_error": "It was 4% from the measured density (root mean square) in 45 oxide glasses and dense films.", "g_per_cm3": 3.65}, "thermal_conductivity": {"method": "Calculated by the harmonic theory of Allen and Feldman, in r²SCAN+rVV10 without spin, by our plane-wave PAW DFT code. That relaxed the cell's atoms again at its volume, to 0.003 eV/Å, and found its force constants by perturbation theory, at 500 eV and Γ. They were interpolated to 4×4×4 wavevectors, with the long-ranged forces of the Born charges. A mode's diffusivity sums its couplings to the others by the heat flux, and we gave that sum's delta function a Gaussian's standard deviation of 1.6 meV, which is four spacings of the lower half of the modes. The modes have Bose–Einstein statistics, and the structure is frozen at every temperature. Anharmonicity, the long free paths of sound waves, any electrons' heat and a film's interfaces are left out.", "known_error": "It usually reads low, and it failed its check on films. For about 55 bulk oxide glasses at room temperature, it gave a median 0.8 of the measured value, and 0.65 to 1.1 for eight in ten. About a quarter of those were measured as diffusivities, which we multiplied by our own heat capacities. For 19 oxide and nitride films the median was 0.8 too, but that range was 0.5 to 1.6, and it predicted the changes between one laboratory's films no better than assuming none. In–Zn and In–Ga–Zn oxides read 0.45 to 0.75, and no oxide of Hf or Zr could be checked. Other temperatures are nearly unchecked, and the cold values can be much lower still, as Si₃N₄'s was at 100 K.", "at_300_k_w_per_m_k": 1.03, "along_x_y_and_z_at_300_k_w_per_m_k": [1.05, 1.01, 1.03], "by_temperature_w_per_m_k": {"100 K": 0.427, "150 K": 0.648, "200 K": 0.813, "250 K": 0.936, "300 K": 1.03, "400 K": 1.15, "500 K": 1.23, "600 K": 1.28}}, "dielectric_response": {"method": "Perturbation theory in r²SCAN+rVV10 by our DFT code, on a shifted 2×2×2 mesh, with the ions' part from the harmonic modes at Γ. One soft mode can dominate that part in a cell.", "known_error": "These weren't themselves checked against measurements. In 356 oxide cells both constants were a median 2% above those of a method in VASP, whose static constant erred by about 25% against measured oxides. That one was 1.6 to 1.8 times too high for five of nine films with much La or Zr, and only 0.4 to 0.6 of the four highest measured constants, those of Nb₂O₅, SrTa₂O₆, LaLuO₃ and a bismuth borate.", "electronic_dielectric_constant": 4.02, "static_dielectric_constant": 12.3, "mean_born_charges_e": {"Al": 2.73, "N": -2.54, "O": -2.16, "Si": 3.45, "Zr": 4.58}}, "run_times": ["r²SCAN+rVV10 relaxation, perturbation theory with a field and Allen–Feldman sums in our DFT code (96 atoms): 357 s on 16 vCPUs (AMD EPYC)."]}